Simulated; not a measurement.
{"formula": "Ta4MnGe", "space_group": "P4/mcc", "property": "altermagnetism and spin splitting", "method": {"name": "r²SCAN", "program": "dft", "known_error": "Its classing of a given order agreed with a second analysis for all 137 antiferromagnets in our tests, so it is as sure as the calculated order and structure."}, "notes": ["The values leave out spin–orbit coupling.", "The remaining notes are on the crystal's structure and ground state.", "r²SCAN can give a metal moments that are too large, or that the real one lacks, and can choose the wrong order."], "structure": {"cell": {"a": 6.248, "c": 5.104}, "sites": [["Ta", "8m", 0.1491, 0.3309, 0], ["Mn", "2a", 0, 0, 0.25], ["Ge", "2c", 0.5, 0.5, 0.25]], "relaxed_in": "r²SCAN", "starting_structure": "a calculated one from the Alexandria database"}, "values": {"is_altermagnet": false, "largest_spin_moment_within_a_sphere_μB": 1.99}, "ground_state": {"method": "r²SCAN", "program": "dft", "energy_above_hull_meV_per_atom": 83, "magnetic_order": "antiferromagnetic"}, "notes_on_the_results": {"notes": ["In the calculated order, spins are parallel out to 5.10 Å, and opposed in all of the Mn–Mn pairs at 6.25 Å and in all at 6.75 Å. The real crystal's pattern can be another.", "It isn't an altermagnet, since a translation takes one spin's atoms to the other's, which makes the two spins' bands the same at every k-point. None of the orders that were searched is one."]}}